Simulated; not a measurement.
{"formula": "Ta3NbSn", "space_group": "C2/c", "property": "electric field gradients and quadrupole couplings", "method": {"name": "r²SCAN", "program": "dft", "known_error": "In our tests on 74 crystals, 83 quadrupole couplings of various elements lay typically 10% from the measured ones, and within 25% four times in five, though small ones can be far off."}, "notes": ["The gradients are for atoms at rest. Vzz is the tensor's principal value of largest size. A coupling is the size of eQVzz/h, for the isotope's tabulated quadrupole moment Q (Stone, IAEA, INDC(NDS)-0833, 2021). A site's number counts its element's sites in the structure's order.", "Spin–orbit coupling is left out, which can move the gradients at and beside Ta and Sn. In our tests it moved some heavy elements' by next to nothing, and Bi's in Bi₂Se₃ by over half."], "values": {"sites": {"Ta1": {"Vzz_1e21_V_per_m2": -4.68, "asymmetry": 0.12, "isotope": "181Ta", "quadrupole_coupling_size_MHz": 359, "highest_NQR_line_MHz": 76.8}, "Ta2": {"Vzz_1e21_V_per_m2": 13.7, "asymmetry": 0.14, "isotope": "181Ta", "quadrupole_coupling_size_MHz": 1050, "highest_NQR_line_MHz": 224}, "Ta3": {"Vzz_1e21_V_per_m2": 14.5, "asymmetry": 0.13, "isotope": "181Ta", "quadrupole_coupling_size_MHz": 1109, "highest_NQR_line_MHz": 237}, "Nb": {"Vzz_1e21_V_per_m2": -1.2, "asymmetry": 0.2, "Vzz_axis": "towards a neighbouring Ta", "isotope": "93Nb", "quadrupole_coupling_size_MHz": 9.32, "highest_NQR_line_MHz": 1.55}, "Sn1": {"Vzz_1e21_V_per_m2": -1.44, "asymmetry": 0.14}, "Sn2": {"Vzz_1e21_V_per_m2": -1.81, "asymmetry": 0.26}}}, "structure": {"cell": {"a": 11.038, "b": 9.488, "c": 8.219, "beta": 119.79}, "sites": [["Ta", "8f", 0.1136, 0.125, 0.1593], ["Ta", "8f", 0.1923, 0.1266, 0.5462], ["Ta", "8f", 0.193, 0.3765, 0.0441], ["Nb", "8f", 0.1106, 0.3749, 0.6572], ["Sn", "4e", 0, 0.375, 0.25], ["Sn", "4e", 0, 0.875, 0.25]], "relaxed_in": "r²SCAN", "starting_structure": "a calculated one from the Alexandria database"}, "ground_state": {"method": "r²SCAN", "program": "dft", "energy_above_hull_meV_per_atom": 113, "magnetic_order": "none"}, "notes_on_the_results": {"notes": ["By Löwdin's projections, Nb's d orbitals hold 4.47 electrons, and dxy + dx²−y² − (dxz + dyz)/2 − dz² is −0.08, with z along the axis of Vzz. These counts move charge from anions to cations, so they compare only between sites with like neighbours, and to about 0.03 electron. A positive imbalance makes Vzz more positive, but uneven p orbitals, which aren't counted, often outweigh it.", "At Ta1, Ta2, Ta3, Sn1 and Sn2, a coarser mesh of k-points may change the gradient by up to a quarter, or by 0.04 × 10²¹ V/m² where it is small."]}, "run_times": {"this_property": ["r²SCAN single point with electric field gradients, 2 runs (20 atoms): 30 s (245 k-points) and 73 s (567 k-points) on 16 vCPUs (Intel Xeon).", "r²SCAN single point (20 atoms, 245 k-points): 47 s on 16 vCPUs (Intel Xeon).", "Together these used 40 vCPU-minutes."]}}